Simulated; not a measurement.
{"material": "amorphous Ca₃₁Al₂₈Si₂₂Ge₁₉ oxide", "family": "silicate glasses and oxynitrides", "design": {"base": "Si", "second": "Ca", "second_percent": 31, "third": "Ge", "third_percent": 19, "fourth": "Al", "fourth_percent": 28, "nitrogen": 0}, "nominal_atomic_percent": {"Al": 10.98, "Ca": 12.16, "Ge": 7.45, "O": 60.78, "Si": 8.63}, "method": "One cell of this glass, which learned potentials quenched from the melt and DFT then relaxed. One cell's values scatter about the glass's. Springs kept the hot anions from pairing. So fast a quench leaves more disorder than a real glass has, and the composition may really crystallise or unmix. VASP then calculated the cells in r²SCAN+rVV10 at one k-point, without spin. A cell counts as relaxed if no force is over 0.15 eV/Å. A learned potential proposes how the ions follow a strain or a field, and directions in which it slides are pinned. That can leave one cell's modulus a fifth too high. The moduli are Voigt's averages, an upper bound. Neighbours are counted within 1.32 times the cation's usual distance to its three nearest anions, and their means are over the cations. The mean bond length averages each kind of bond's median. The formation energy is from the elements' crystals and molecules, whose runs had their own cutoff and k-meshes, with no correction. The electrons' responses are plain r²SCAN's. The spectrum is of independent electrons on a finer mesh, with the empty bands raised by HSE06's shift. Tauc's line is fitted where α is 30,000 to 200,000 per cm, and no gap is given where it ends well below the cells' lowest transitions. The index is at 633 nm, from ε∞ in a finite field, with that spectrum's dispersion.", "check_against_measurements": {"summary": "Against measurements on dense films and bulk glasses of oxides and oxynitrides, this method's mean error, and its root-mean-square error in a change, were: density 1% low and 5% (45 cases); Young's modulus 18% low and 21% (29 cases); index 1% high and 3% (34 cases); dielectric constant κ 3% low and 37% (76 cases); Tauc gap 13% low and 23% (31 cases, and 1 with no value). Over amorphous materials of all sorts, they were 1% high and 2% for 50 bond lengths, and 1% high and 13% for 53 coordination numbers. No formation energy or thermal conductivity was compared.", "properties": {"density": {"bar": "met", "least_change_taken_as_resolved": "12%"}, "Young's modulus": {"bar": "missed, with an error in a change of 21% (23% among films), against a bar of 11% and 64% for predicting no change", "least_change_taken_as_resolved": "26%"}, "refractive index": {"bar": "missed, with an error in a change of 4.1% among films, against a bar of 3.5% and 19% for predicting no change", "least_change_taken_as_resolved": "7%"}, "dielectric constant κ": {"bar": "missed, with an error in a change of 37% (45% among films), against a bar of 15% and 90% for predicting no change", "least_change_taken_as_resolved": "45%"}, "Tauc gap": {"bar": "missed, with an error in a change of 23%, against a bar of 9% and 39% for predicting no change", "least_change_taken_as_resolved": "26%"}, "mean bond length": {"bar": "missed, with an error in a change of 2.7% among films, against a bar of 2% and 22% for predicting no change", "least_change_taken_as_resolved": "4%"}, "mean coordination number": {"bar": "missed, with an error in a change of 13% (15% among films), against a bar of 10% and 69% for predicting no change", "least_change_taken_as_resolved": "17%"}}}, "atoms_in_the_cell": {"Al": 12, "Ca": 12, "Ge": 8, "O": 62, "Si": 8}, "density_g_per_cm3": 3.074, "youngs_modulus_gpa": 66.585, "mean_coordination": 4.65, "mean_bond_length_angstrom": 1.997, "formation_energy_ev_per_atom": -2.897, "static_dielectric_constant": 8.111, "refractive_index": 1.644, "tauc_gap_ev": 5.436, "bulk_modulus_gpa": 56.27, "shear_modulus_gpa": 25.555, "electronic_dielectric_constant": 2.654, "hse06_gap_between_levels_at_gamma_ev": 4.905, "failures": [], "structure_from_the_learned_potential": {"cubic_cell_side_angstrom": 11.207, "positions_angstrom": {"Al": [[2.398, 1.803, 5.904], [7.32, 4.633, 9.901], [5.763, 9.658, 3.818], [3.247, 10.83, 10.481], [7.014, 2.598, 1.044], [2.462, 2.747, 9.787], [3.077, 8.993, 4.846], [2.333, 10.461, 2.229], [9.0, 2.302, 3.631], [10.208, 10.832, 1.882], [8.952, 8.054, 0.535], [2.872, 7.995, 8.992]], "Ca": [[4.232, 3.218, 3.527], [7.125, 8.022, 6.081], [4.994, 10.861, 7.143], [9.9, 4.595, 2.141], [11.115, 5.918, 10.247], [1.426, 11.034, 7.954], [3.582, 6.871, 2.791], [4.58, 5.373, 11.144], [6.926, 10.116, 0.38], [10.204, 5.607, 5.749], [2.885, 5.839, 6.448], [7.463, 3.144, 6.324]], "Ge": [[8.654, 11.033, 4.656], [4.601, 3.163, 7.326], [7.494, 5.063, 4.28], [11.141, 7.283, 2.552], [0.958, 1.756, 2.991], [0.152, 7.899, 7.566], [9.161, 0.841, 10.607], [0.528, 3.489, 7.449]], "O": [[1.453, 7.638, 1.745], [5.815, 10.682, 2.375], [6.569, 3.948, 0.056], [6.114, 4.05, 4.46], [8.893, 3.966, 4.458], [0.905, 1.886, 6.874], [10.136, 10.434, 5.361], [3.081, 7.266, 4.908], [3.757, 6.451, 8.915], [6.059, 7.989, 3.349], [8.676, 10.585, 9.736], [9.169, 8.045, 10.025], [4.808, 11.193, 0.062], [5.437, 7.562, 7.349], [5.142, 4.902, 7.243], [0.992, 4.693, 6.334], [1.555, 7.746, 10.222], [1.043, 3.628, 9.11], [8.182, 9.044, 7.678], [3.168, 9.268, 3.104], [5.728, 1.906, 6.961], [5.452, 5.926, 1.909], [7.602, 3.476, 8.567], [6.275, 5.931, 9.435], [10.735, 2.574, 3.441], [1.512, 2.492, 1.545], [10.993, 5.996, 3.631], [10.835, 8.863, 3.361], [3.902, 3.073, 8.876], [7.588, 1.172, 0.103], [5.508, 2.038, 1.811], [1.896, 8.008, 7.523], [10.757, 9.398, 8.366], [7.249, 7.766, 0.937], [3.712, 7.534, 0.476], [7.876, 5.988, 5.709], [7.312, 9.965, 4.733], [10.44, 0.701, 0.519], [2.849, 3.838, 11.121], [2.199, 1.848, 4.183], [9.937, 3.691, 7.494], [0.598, 4.872, 0.922], [3.371, 0.636, 2.151], [9.135, 0.406, 3.051], [9.162, 4.583, 10.07], [7.873, 6.06, 2.856], [10.079, 6.914, 1.186], [1.473, 9.736, 5.256], [9.161, 9.623, 1.21], [4.691, 9.718, 5.213], [2.909, 4.655, 2.39], [3.423, 9.68, 9.152], [8.344, 1.467, 5.134], [3.439, 3.262, 5.992], [8.28, 2.936, 2.159], [2.32, 0.974, 9.884], [9.714, 1.961, 9.389], [2.274, 9.839, 0.519], [0.711, 11.195, 2.582], [10.819, 7.956, 5.855], [10.71, 6.423, 8.077], [3.102, 0.473, 6.725]], "Si": [[6.618, 6.949, 2.214], [5.252, 6.258, 8.213], [2.258, 8.146, 0.421], [9.19, 3.406, 8.913], [9.148, 9.231, 8.902], [4.861, 0.57, 1.609], [1.933, 4.047, 1.252], [11.185, 9.262, 4.933]]}}, "structure_relaxed_by_dft": {"cubic_cell_side_angstrom": 11.202, "positions_angstrom": {"Al": [[2.397, 1.806, 5.911], [7.317, 4.639, 9.909], [5.784, 9.656, 3.82], [3.233, 10.83, 10.48], [6.994, 2.595, 1.046], [2.475, 2.761, 9.784], [3.078, 8.976, 4.834], [2.313, 10.439, 2.231], [8.998, 2.3, 3.626], [10.201, 10.83, 1.882], [8.937, 8.053, 0.527], [2.874, 7.983, 8.98]], "Ca": [[4.219, 3.228, 3.545], [7.13, 8.013, 6.081], [5.02, 10.886, 7.097], [9.888, 4.587, 2.127], [11.113, 5.918, 10.251], [1.432, 11.033, 7.964], [3.556, 6.854, 2.787], [4.585, 5.371, 11.138], [6.91, 10.104, 0.366], [10.202, 5.606, 5.735], [2.892, 5.821, 6.446], [7.49, 3.152, 6.33]], "Ge": [[8.666, 11.033, 4.671], [4.62, 3.175, 7.327], [7.484, 5.059, 4.28], [11.121, 7.279, 2.544], [0.961, 1.754, 2.989], [0.158, 7.884, 7.564], [9.15, 0.841, 10.601], [0.531, 3.498, 7.438]], "O": [[1.431, 7.622, 1.721], [5.822, 10.675, 2.38], [6.558, 3.952, 0.064], [6.103, 4.044, 4.474], [8.89, 3.964, 4.45], [0.902, 1.882, 6.877], [10.153, 10.438, 5.371], [3.1, 7.249, 4.911], [3.755, 6.438, 8.906], [6.079, 7.989, 3.36], [8.671, 10.588, 9.716], [9.165, 8.051, 10.013], [4.792, 11.182, 0.072], [5.445, 7.585, 7.366], [5.163, 4.913, 7.239], [0.994, 4.686, 6.297], [1.552, 7.733, 10.206], [1.061, 3.649, 9.097], [8.198, 9.051, 7.652], [3.126, 9.221, 3.089], [5.745, 1.915, 6.942], [5.437, 5.926, 1.917], [7.594, 3.482, 8.574], [6.278, 5.941, 9.441], [10.729, 2.581, 3.418], [1.531, 2.474, 1.536], [10.974, 5.986, 3.623], [10.826, 8.862, 3.362], [3.925, 3.085, 8.883], [7.572, 1.168, 0.106], [5.49, 2.036, 1.815], [1.905, 7.979, 7.508], [10.767, 9.393, 8.366], [7.237, 7.762, 0.933], [3.708, 7.528, 0.468], [7.869, 5.977, 5.718], [7.308, 9.978, 4.753], [10.439, 0.695, 0.512], [2.857, 3.851, 11.118], [2.193, 1.859, 4.194], [9.93, 3.698, 7.49], [0.589, 4.854, 0.918], [3.365, 0.608, 2.185], [9.135, 0.409, 3.058], [9.158, 4.586, 10.08], [7.87, 6.054, 2.85], [10.058, 6.905, 1.173], [1.483, 9.718, 5.261], [9.156, 9.618, 1.209], [4.679, 9.724, 5.186], [2.888, 4.65, 2.403], [3.392, 9.674, 9.156], [8.354, 1.477, 5.142], [3.437, 3.266, 6.005], [8.259, 2.931, 2.162], [2.327, 0.99, 9.877], [9.708, 1.965, 9.382], [2.263, 9.835, 0.516], [0.703, 11.183, 2.582], [10.811, 7.947, 5.852], [10.711, 6.402, 8.075], [3.108, 0.475, 6.727]], "Si": [[6.613, 6.946, 2.215], [5.259, 6.267, 8.215], [2.251, 8.145, 0.413], [9.188, 3.413, 8.914], [9.152, 9.234, 8.887], [4.85, 0.562, 1.622], [1.929, 4.038, 1.251], [11.186, 9.255, 4.934]]}}, "run_times": ["melt and quench on the learned potential PET-MAD-S 1.6 (with VASP's single points, to correct its pressure), 6 runs (97 to 102 atoms): 6,548 to 8,408 s each on 4 vCPUs (AMD EPYC).", "r²SCAN+rVV10 relaxation in VASP, 6 runs (97 to 102 atoms): 420 to 1,210 s each on 16 vCPUs (AMD EPYC, Intel Xeon).", "r²SCAN response to a field in VASP, 4 runs (97 to 102 atoms): 1,508 to 2,286 s each on 16 vCPUs (AMD EPYC).", "r²SCAN+rVV10 force constants in VASP, 4 runs (97 to 102 atoms): 1,281 to 1,905 s each on 16 vCPUs (AMD EPYC).", "r²SCAN+rVV10 elastic constants in VASP, 6 runs (97 to 102 atoms): 1,505 to 2,131 s each on 16 vCPUs (AMD EPYC, Intel Xeon).", "HSE06 levels in VASP, 4 runs (97 to 102 atoms): 187 to 340 s each on 16 vCPUs (AMD EPYC).", "r²SCAN optical spectrum in VASP, 4 runs (97 to 102 atoms): 648 to 772 s each on 16 vCPUs (AMD EPYC, Intel Xeon)."]}